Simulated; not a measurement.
{"compound": "Sr(C17H29)2(thf)", "formula": "C38H66OSr", "g_per_mol": 626.6, "ligands_with_charges_guessed_from_their_bond_lengths": {"C17H29": "CC(C)(C)c1cc(C(C)(C)C)[c-](C(C)(C)C)c1, bound by 5 C in the start", "thf": "C1CCOC1, bound by 1 O in the start"}, "crystal": "This packing is hypothetical. The start is the measured structure of Ba(C17H29)2(thf) (at 193 K, Hatanpää et al., 2004, doi:10.1039/b400235k; COD 7014040), with its Ba replaced by Sr. A real crystal of the compound, if there is one, may pack or join in another way, which would probably make it less volatile. As it's used here, it's in P2_1/c and is made of molecules, with 4 C38H66OSr in a primitive cell.", "method": "Plane-wave PAW DFT in VASP 6.6.1, at 520 eV, without spin–orbit coupling. rev-vdW-DF2 relaxed the crystal, with its cell and in its starting symmetry unless a mode at Γ proved clearly unstable, and the free molecule. r²SCAN-D4, r²SCAN+rVV10 and, in all but the dearest crystals, PBE0-D4 are single points on those structures. The compound is taken to stay this crystal and to evaporate whole: melting, other crystal forms, the loss of a ligand and decomposition weren't calculated, so a value doesn't show that it can be sublimed. Each molecule is in a cube that keeps it over 9 Å from its images, with a dipole correction. The crystal's k-mesh is 2×1×1 for its energies, in a primitive cell of 10.6×15.0×23.1 Å, and repeats over at least 10.5 Å for its relaxation. PBE0's exact exchange is cut off at 7 Å in both phases. No larger or smaller molecule was tried in the vapour. Its vibrations weren't calculated, so it has no vapour pressure, and the crystal's stability is untested.", "known_errors": ["In a check against measurements, rev-vdW-DF2 met our marks for enthalpies and temperatures, but missed our mark for changes between like compounds. They're mostly halides, carbonyls, cyclopentadienyls and β-diketonates, with no amide or alkoxide. Some vibrations, single points and gases' shapes were redone after its first scores.", "On 69 measured crystals the enthalpy's mean error was 13% in rev-vdW-DF2, 13% in r²SCAN-D4, 19% in r²SCAN+rVV10 and 11% in PBE0-D4, with biases of +8%, +3%, +17% and +3%. Part of that is the measurements', as two of one compound differ by 13% on average, in the 39 that have several. In rev-vdW-DF2 the change between 92 like pairs was off by 14 kJ/mol (81% of its mean size), with the right sign in 40 of the 53 changes of 10 kJ/mol or more.", "On 29, the kelvins at which a measured pressure is reached were off by 8%, 12%, 8% and 12%, in that order of methods, and the pressures by a mean 1.0, 1.6, 1.0 and 1.7 powers of ten. For the 16 metal-organics, hypothetical packings included, log10 of the calculated pressure over the measured one averaged +1.2, +1.9, +0.1 and +2.4, and 9 M(acac)3's entropies of sublimation were 12 to 20% too high, which r²SCAN+rVV10's high enthalpies offset.", "Hypothetical packings were off by 24% in 25 enthalpies and 15% in 6 temperatures, in rev-vdW-DF2. The worst temperature, ZrBr4's, was off by -44%.", "A second DFT program, our DFT code, repeated 44 early crystals' static energies on the same structures. It differed by a mean 1.5% in r²SCAN+rVV10, but was always lower in rev-vdW-DF2: by 4 to 7% for compounds with carbon, and by up to 18% for halides.", "In small crystals, 680 eV (six tested) or finer grids (five) moved the static energies by 0.6% at most. Another 3 Å on the least vacuum and the mesh's least repeat (eleven) moved them by up to 0.3%, or 2% in SbI3. A larger cell for the vibrations moved six crystals' entropies by up to 1.6%, and their lowest optical modes by up to 7%, but in 39 whose first cell had forces of over 0.04 eV/Å it moved the entropy by up to 6%, and in 17 of those a low mode by 10 to 58%. ", "For a random 30 early molecules of over 35 atoms, a longer search of the gas's shapes, from another seed, gained at most 0.6 kJ/mol (0.3% of the static energy). "], "spin": {"net_unpaired_electrons": "0", "about": "No other spin of the crystal's own molecule was calculated."}, "sublimation": [{"change": "Sr(C17H29)2(thf), crystal → Sr(C17H29)2(thf), gas", "static_energy_kJ_per_mol": {"rev-vdW-DF2": 171.3, "r²SCAN-D4": 145.5, "r²SCAN+rVV10": 175.0, "PBE0-D4": 137.4, "range": "37.6 kJ/mol, 24% of their mean size"}, "enthalpy_at_298_K_kJ_per_mol_guessed_as_2RT_less": {"rev-vdW-DF2": 166.3, "r²SCAN-D4": 140.6, "r²SCAN+rVV10": 170.0, "PBE0-D4": 132.4, "range": "37.6 kJ/mol, 25% of their mean size"}}], "parts_of_the_first_static_energy_kJ_per_mol": {"parting_the_rigid_molecules_in_rev-vdW-DF2": 182.7, "their_relaxing_in_the_gas_in_rev-vdW-DF2": -11.4, "the_D4_term_of_r²SCAN-D4": 107.0, "the_D4_term_of_PBE0-D4": 162.4}, "in_rev-vdW-DF2": {"mean_bonds_Å": {"relaxed_crystal": {"Sr–O": 2.594, "Sr–C": 2.878}, "gas": {"Sr–O": 2.606, "Sr–C": 2.857}}, "crystal": {"density_g_per_cm3": 1.143, "short_contacts_between_molecules_Å": {"H···H": 2.09, "C···H": 2.72, "C···C": 3.54}, "space_group": "P2_1/c", "hall_symbol": "-P 2ybc", "cell_Å_and_degrees": [10.554, 23.065, 18.261, 90.0, 124.973, 90.0], "fractional_sites": "Sr 0.5973 0.1425 0.3038; O 0.3845 0.2179 0.2640; C 0.5534 0.1882 0.0814; C 0.3945 0.1097 0.9723; C 0.6789 0.0963 0.0791; C 0.5646 0.1107 0.4850; C 0.8120 0.0549 0.5750; C 0.7886 0.1505 0.6298; C 0.2359 0.0572 0.2692; C 0.0889 0.0862 0.1120; C 0.1560 0.9833 0.1478; C 0.5240 0.9197 0.2214; C 0.7566 0.9692 0.3465; C 0.5294 0.9585 0.3512; C 0.9813 0.1787 0.3087; C 0.0621 0.0904 0.4000; C 0.1984 0.1813 0.4742; C 0.9913 0.3080 0.4179; C 0.7834 0.3234 0.4381; C 0.7165 0.2867 0.2921; C 0.3447 0.2432 0.3221; C 0.2855 0.2442 0.1754; C 0.2159 0.2871 0.2649; C 0.1434 0.2651 0.1693; C 0.5350 0.1219 0.0687; C 0.7421 0.1158 0.5457; C 0.2187 0.0452 0.1810; C 0.5784 0.9706 0.2880; C 0.0375 0.1562 0.4021; C 0.8371 0.2825 0.3941; C 0.3680 0.0971 0.1281; C 0.5990 0.0516 0.1998; C 0.8904 0.1237 0.4690; C 0.7700 0.2051 0.4681; C 0.5074 0.0938 0.1338; C 0.7979 0.1464 0.4954; C 0.3678 0.0559 0.1863; C 0.5169 0.0271 0.2334; C 0.9229 0.1678 0.4266; C 0.8474 0.2201 0.4272; H 0.4514 0.2080 0.0740; H 0.5672 0.2085 0.0315; H 0.6565 0.1996 0.1480; H 0.2879 0.1291 0.9592; H 0.3754 0.0626 0.9603; H 0.4144 0.1279 0.9238; H 0.6967 0.1166 0.0311; H 0.6652 0.0492 0.0660; H 0.7845 0.1032 0.1467; H 0.5188 0.0882 0.5187; H 0.5265 0.0856 0.4242; H 0.5107 0.1540 0.4648; H 0.7673 0.0326 0.6093; H 0.9389 0.0570 0.6214; H 0.7834 0.0279 0.5177; H 0.7456 0.1288 0.6654; H 0.7409 0.1948 0.6128; H 0.9155 0.1537 0.6758; H 0.1256 0.0484 0.2610; H 0.2641 0.1034 0.2878; H 0.3257 0.0309 0.3252; H 0.9834 0.0779 0.1092; H 0.1205 0.1321 0.1305; H 0.0607 0.0795 0.0445; H 0.0413 0.9784 0.1357; H 0.2317 0.9495 0.1955; H 0.1431 0.9750 0.0843; H 0.5642 0.8778 0.2572; H 0.5701 0.9247 0.1808; H 0.3976 0.9183 0.1755; H 0.7977 0.9279 0.3834; H 0.8063 0.0049 0.3955; H 0.8039 0.9721 0.3063; H 0.5852 0.9182 0.3889; H 0.4042 0.9525 0.3158; H 0.5659 0.9936 0.4004; H 0.8697 0.1584 0.2578; H 0.0638 0.1667 0.2924; H 0.9656 0.2259 0.3016; H 0.9531 0.0681 0.3505; H 0.1113 0.0701 0.4655; H 0.1443 0.0830 0.3822; H 0.2834 0.1700 0.4595; H 0.1975 0.2287 0.4800; H 0.2395 0.1625 0.5398; H 0.0387 0.2852 0.3859; H 0.0786 0.3069 0.4907; H 0.9743 0.3537 0.3963; H 0.6624 0.3153 0.4139; H 0.7909 0.3687 0.4222; H 0.8566 0.3187 0.5113; H 0.7493 0.2605 0.2551; H 0.7026 0.3319 0.2687; H 0.6024 0.2721 0.2742; H 0.4498 0.2627 0.3804; H 0.3059 0.2075 0.3450; H 0.2637 0.2108 0.1266; H 0.3483 0.2807 0.1706; H 0.1334 0.2891 0.2833; H 0.2642 0.3309 0.2729; H 0.0787 0.2985 0.1176; H 0.0641 0.2286 0.1539; H 0.2697 0.1239 0.0801; H 0.7112 0.0367 0.2174; H 0.9360 0.0798 0.4825; H 0.7059 0.2352 0.4813"}, "gas": {"Sr(C17H29)2(thf)": {"search": "The learned potential OrbMol-v2 relaxed 40 shaken starts, with any groups turned, and no other isomer tried. DFT relaxed the shape that it has in the crystal's start, and the potential's lowest. They ended within 0.3 kJ/mol.", "ligand_atoms_at_bonding_distance": "Sr has 10 C and 1 O", "dipole_D": 6.0, "structure_Å": "Sr 0.060 0.117 0.015; O 1.238 2.422 0.309; C 2.387 -1.029 2.834; C 4.069 -2.582 1.820; C 1.775 -3.409 2.353; C -1.945 1.894 -2.723; C -3.537 -0.039 -2.793; C -4.285 2.158 -1.874; C 1.763 1.102 -3.315; C 3.934 0.988 -2.169; C 3.447 -0.700 -3.893; C 1.407 -3.710 -3.384; C -0.788 -3.291 -2.289; C 0.007 -1.723 -4.006; C -1.792 -1.769 3.561; C -2.401 -2.949 1.493; C -4.145 -1.649 2.701; C -2.995 1.584 4.006; C -1.757 3.273 2.713; C -0.499 1.371 3.630; C 0.814 3.676 -0.313; C 2.428 2.669 1.122; C 1.595 4.769 0.404; C 2.914 4.054 0.722; C 2.574 -2.199 1.851; C -3.092 1.185 -1.980; C 2.803 0.113 -2.751; C 0.482 -2.598 -2.835; C -2.653 -1.651 2.293; C -1.848 1.757 2.989; C 2.737 -0.783 -0.336; C 1.201 -2.439 -0.387; C -2.701 -0.496 0.012; C -2.279 1.679 0.451; C 2.139 -1.797 0.450; C -2.656 0.785 -0.579; C 2.217 -0.808 -1.666; C 1.220 -1.862 -1.700; C -2.385 -0.417 1.409; C -2.127 0.983 1.688; H 2.962 -0.145 2.511; H 2.724 -1.298 3.850; H 1.325 -0.741 2.908; H 4.690 -1.732 1.498; H 4.239 -3.409 1.113; H 4.412 -2.900 2.820; H 2.090 -3.679 3.374; H 1.938 -4.284 1.704; H 0.694 -3.203 2.376; H -2.256 2.214 -3.733; H -1.079 1.222 -2.847; H -1.611 2.789 -2.174; H -3.834 0.265 -3.810; H -4.400 -0.532 -2.319; H -2.731 -0.782 -2.884; H -4.640 2.453 -2.877; H -4.005 3.072 -1.327; H -5.119 1.685 -1.333; H 2.223 1.764 -4.069; H 1.379 1.747 -2.506; H 0.910 0.602 -3.786; H 4.340 1.633 -2.965; H 3.564 1.642 -1.364; H 4.760 0.378 -1.773; H 3.932 -0.024 -4.617; H 2.721 -1.310 -4.443; H 4.215 -1.377 -3.487; H 0.894 -4.291 -4.170; H 1.693 -4.398 -2.574; H 2.331 -3.296 -3.812; H -1.337 -3.763 -3.119; H -1.460 -2.568 -1.800; H -0.553 -4.082 -1.562; H -0.565 -2.341 -4.717; H 0.832 -1.269 -4.567; H -0.661 -0.918 -3.660; H -0.718 -1.779 3.316; H -2.020 -2.719 4.072; H -1.974 -0.964 4.282; H -1.375 -2.981 1.092; H -3.098 -3.063 0.651; H -2.539 -3.822 2.152; H -4.387 -2.546 3.298; H -4.404 -0.761 3.294; H -4.782 -1.647 1.802; H -3.110 0.549 4.346; H -3.950 1.896 3.553; H -2.815 2.210 4.896; H -0.932 3.508 2.021; H -1.562 3.803 3.659; H -2.692 3.668 2.289; H -0.443 0.313 3.902; H -0.318 1.964 4.544; H 0.327 1.591 2.931; H -0.277 3.752 -0.203; H 1.069 3.635 -1.387; H 3.144 1.861 0.919; H 2.135 2.634 2.187; H 1.723 5.664 -0.220; H 1.081 5.063 1.334; H 3.491 4.539 1.522; H 3.547 3.996 -0.178; H 3.543 -0.136 0.005; H 0.606 -3.302 -0.099; H -3.010 -1.403 -0.501; H -2.203 2.758 0.330"}}}, "run_times": ["r²SCAN single point on a molecule, to choose its spin, in VASP (106 atoms): 80 s on 32 vCPUs (AMD EPYC).", "rev-vdW-DF2 relaxation of a crystal and its cell in VASP (424 atoms): 8,861 s on 32 vCPUs (Intel Xeon).", "single points on a crystal, up to r²SCAN+rVV10, in VASP (424 atoms): 2,028 s on 32 vCPUs (Intel Xeon).", "single points on a crystal, up to PBE0, in VASP (424 atoms): 14,601 s on 32 vCPUs (AMD EPYC).", "rev-vdW-DF2 single point on a molecule in its crystal's shape, in VASP (106 atoms): 175 s on 32 vCPUs (AMD EPYC).", "a search of a molecule's shapes, with the learned potential OrbMol-v2 (106 atoms): 985 s on 8 vCPUs (AMD EPYC).", "rev-vdW-DF2 relaxation of a molecule in VASP, 2 runs (106 atoms): 1,045 to 2,443 s each on 32 vCPUs (AMD EPYC, Intel Xeon).", "single points on a molecule, up to r²SCAN+rVV10, in VASP (106 atoms): 617 s on 32 vCPUs (AMD EPYC).", "single points on a molecule, up to PBE0, in VASP (106 atoms): 2,159 s on 32 vCPUs (AMD EPYC)."]}